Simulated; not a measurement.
{"formula": "Sc2Se3", "space_group": "Fddd", "property": "point defect", "of": {"defect": "Br on Se's site", "site": ["Se", "16e", 0.3704, 0.125, 0.125]}, "method": {"name": "HSE06 supercell at one k-point, with the atoms held where r²SCAN left them after a search in PBEsol, and corrected for its size", "program": "VASP 6.6.1, with our DFT code for the band gap and the permittivities, and pydefect 0.10.1 for the correction", "known_error": "Twenty donors' levels were 0.13 eV from measured ones on average, but the eight deeper than 0.1 eV were 0.3 off and the worst 1.2."}, "notes": ["Charges from +1 to −1 were calculated, in a supercell of 60 atoms whose images lie 10.9 Å apart. There, at one mean-value k-point, away from Γ, VASP relaxed nine defect structures with PBEsol, and then, with r²SCAN, the best at each charge that the defect held. A relaxation stops, often at its first step in the second functional, once it is predicted to gain under 4 meV more in the first or 8 meV in the second, and that gain is counted. One that runs out of steps may have up to 50 meV left. The size correction (after Kumagai and Oba) uses a static permittivity of 21 to 22 by axis. Of two sites it is on the one that is lowest at a charge of +1, by 0.03 eV in PBEsol. Its other charges were started only there, and on another site its levels may differ.", "Only the nearest neighbours are listed, so longer bonds may be left out.", "A shallow level's depth isn't the hybrid's own, since the model takes its mass and permittivity from the study in r²SCAN."], "caution": "Some of these results are doubtful; see the notes after them.", "values": {"host_band_gap_eV": 1.46, "stable_charges": [1, 0], "further_charges_may_be_stable": true, "transition_levels": [{"charges": "+1/0", "above_valence_band_eV": 1.44, "below_conduction_band_eV": 0.02, "kind": "shallow donor"}]}, "structure": {"origin_choice": 2, "cell": {"a": 7.724, "b": 10.88, "c": 23.077}, "sites": [["Sc", "16g", 0.125, 0.125, 0.042], ["Sc", "16g", 0.125, 0.125, 0.3762], ["Se", "16e", 0.3704, 0.125, 0.125], ["Se", "32h", 0.1198, 0.3722, 0.2066]], "relaxed_in": "r²SCAN", "starting_structure": "a calculated one from the Materials Project"}, "ground_state": {"method": "r²SCAN", "program": "our DFT code", "energy_above_hull_meV_per_atom": 0, "magnetic_order": "none"}, "notes_on_the_results": {"notes": ["VASP then ran HSE06 on two of the defect's structures and on the perfect cell, with the atoms held. Those are the states that were stable in r²SCAN or might become so, and the hybrid hasn't tested any other charge. The valence-band top is the perfect cell's highest level, moved by r²SCAN's step from its k-point to the true top, and the gap of 1.5 eV is HSE06's by our DFT code.", "As the Fermi level rises through the gap, the defect's charge goes from +1 to 0. (+1/0) is shallow: no deeper state of its electron was found, and a hydrogen-like model with a calculated band mass of 0.52 free-electron masses binds it by roughly 0.016 eV. No negative state was found to be stable in the gap.", "Counting from the valence-band top, the study from r²SCAN's energies, in the same gap, has (+1/0) shallow, about 0.016 eV from the conduction-band bottom by a hydrogen-like model.", "At a charge of +1, it has 4 Sc at 2.85 Å, where Se had 4 Sc at 2.69 to 2.72 Å.", "In HSE06 some of the charge is in a band at a charge of 0, so that state is left out.", "At a charge of −1 the extra electrons spread widely from each of the search's usual starting structures that settled in PBEsol, whose conduction band lies too low. So four distorted starting structures were relaxed again at a k-point where that band lies 0.21 eV higher. None gave a settled structure with those electrons localised in the gap. A DX centre isn't ruled out.", "These further numbers aren't settled. A state at a charge of 0 isn't counted, since some of the charge is in a band. If it is counted, then by HSE06's own states, at +1 and 0, (+1/0) lies 0.18 eV inside the conduction band. The energy of so spread an electron depends on the cell. At its one k-point, the perfect crystal's lowest empty level lies 0.36 eV above the conduction-band bottom, and the electron gains up to 0.09 eV by exchange with itself.", "The remaining notes are on the crystal's structure and ground state.", "At its size, the gap in r²SCAN is typically 20 to 40% too narrow, by our tests, and can be under half the real one."]}, "run_times": {"this_property": ["Our DFT code, r²SCAN single point (20 atoms, 25 k-points): 17 s on 4 vCPUs (Intel Xeon Platinum 8488C).", "Our DFT code, HSE06 single point (20 atoms, 32 k-points): 48 min on 32 vCPUs (AMD EPYC).", "Our DFT code, r²SCAN single point with band energies (20 atoms, 63 k-points, bands at 4 k-points): 27 s on 4 vCPUs (AMD EPYC).", "Our DFT code, r²SCAN DFPT Γ-point phonons, permittivity and Born charges with their ground state (20 atoms, 48 k-points, further k-points of its own for the field's response): 8 s on one H100 GPU.", "pydefect, finite-size charge corrections, 9 runs: 2 to 3 s each on 4 vCPUs, summing to 25 s.", "Its runs, timed or not, include those on the perfect crystal, and the semilocal search for the defect's structures."]}}